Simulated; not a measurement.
{"formula": "HfO2", "space_group": "P4_2/nmc", "property": "a dopant's or impurity's charge states, levels and formation energy", "of": {"defect": "interstitial H"}, "series": ["Guests between the atoms in HfO2 (P4_2/nmc)", "H between the atoms in different crystals"], "results": {"r²SCAN": {"method": {"name": "r²SCAN supercell at one k-point, searched from several starting structures in PBEsol, corrected for its size, and set against HSE06's band edges", "program": "VASP 6.6.1 for the supercells and the alignment of the band edges, and our DFT code for the host's permittivities, gap in HSE06 and competing phases, with our own scripts for the search, the relaxations and the size correction", "known_error": "As it's run here, this method wasn't tested against measurement for this sort of defect. Formation energies were checked only for 8 interstitial 3d metals in Si, and were 0.43 eV (16%) from measured ones on average, and mostly too low.", "formation_energies": "They are VASP's, and aren't shifted to our DFT code's, since no repeat in that code gave one. Only one of the host's elements is set by our DFT code's formation energy of the host. VASP's PAW files here are lighter, and on 247 binary compounds such files' formation energies differed from our DFT code's by 2% on average, but by up to 0.6 eV an ion in oxides."}, "values": {"stable_charges": null, "transition_levels": null, "formation_energy_with_fermi_level_at_valence_band_top_eV": null, "formation_energy_with_fermi_level_in_mid_gap_eV": null}}, "HSE06": {"method": {"name": "HSE06 supercell at one k-point, with the atoms relaxed from where r²SCAN left them after a search in PBEsol, and corrected for its size", "program": "Our DFT code, after the semilocal runs in VASP 6.6.1, with our own scripts for the search, the relaxations and the size correction", "known_error": "As it's run here, this method wasn't tested against measurement for this sort of defect."}, "values": {"stable_charges": null, "transition_levels": null}}, "DD-RSH-CAM": {"method": {"name": "DD-RSH-CAM supercell at one k-point, with the atoms relaxed from where r²SCAN left them after a search in PBEsol, and corrected for its size", "program": "Our DFT code, after the semilocal runs in VASP 6.6.1, with our own scripts for the search, the relaxations and the size correction", "known_error": "As it's run here, this method wasn't tested against measurement for this sort of defect."}, "values": {"stable_charges": null, "transition_levels": null}}}, "agreement": "No functional gave this defect settled charges or levels, so there are none to compare.", "explaining_quantities": {"about": "These are for the first supercell, and the charges that came out stable, except those whose energy is only an estimate. Each functional relaxes from the last one's structure, and stops once it's predicted to gain under 8 meV more (16 in r²SCAN, after its first step), so distances may be a few hundredths of an Å off its own minimum, or still the last one's. One k-point can split bonds that should be equal, by as much as 6% for a soft centre in a narrow gap, and so a splitting of that size doesn't show a real distortion. A guest's move off its site may be false too. Orbitals are Kohn–Sham ones at the supercell's one k-point, which misses the band edges, and count from that functional's own valence-band top with no correction for the cell's charge, so they aren't transition levels. The nearest atoms needn't all be bonded.", "host_band_edges_on_r²SCAN's_structure_with_the_mean_potentials_aligned": {"r²SCAN": {"valence_band_top_eV": 0.0, "conduction_band_bottom_eV": 5.25}, "HSE06": {"valence_band_top_eV": -0.68, "conduction_band_bottom_eV": 5.68}}, "r²SCAN": {"moments_and_shares": "within VASP's atomic spheres", "by_charge": {"+1": {"is_settled": false, "nearest_atoms_Å": {"O": [1.03, 1.43], "Hf": [2.19, 2.2]}, "largest_move_of_a_host_atom_Å": 0.43, "the_cell's_moment_μB": 0, "highest_filled_orbital": {"eV": -0.04, "percent_on_the_guest": 0}, "lowest_empty_orbital": {"eV": 5.46, "percent_on_the_guest": 0}}, "-1": {"is_settled": false, "nearest_atoms_Å": {"Hf": [2.23, 2.24, 2.53, 2.55], "O": [2.26, 2.26, 2.34, 2.34, 2.35, 2.35, 2.42, 2.46]}, "largest_move_of_a_host_atom_Å": 0.53, "the_cell's_moment_μB": 0, "highest_filled_orbital": {"eV": 0.97, "percent_on_the_guest": 26}, "lowest_empty_orbital": {"eV": 5.17, "percent_on_the_guest": 0}}}}, "HSE06": {"moments_and_shares": "Hirshfeld's and Voronoi's, in our DFT code", "by_charge": {"+1": {"is_settled": false, "nearest_atoms_Å": {"O": [1.01, 1.46], "Hf": [2.2, 2.2]}, "largest_move_of_a_host_atom_Å": 0.43, "the_cell's_moment_μB": 0, "highest_filled_orbital": {"eV": -0.01, "percent_on_the_guest": 0}, "lowest_empty_orbital": {"eV": 6.61, "percent_on_the_guest": 0}}, "-1": {"is_settled": false, "nearest_atoms_Å": {"Hf": [2.23, 2.25, 2.52, 2.54], "O": [2.26, 2.27, 2.34, 2.34, 2.35, 2.35, 2.41, 2.45]}, "largest_move_of_a_host_atom_Å": 0.53, "the_cell's_moment_μB": 0, "highest_filled_orbital": {"eV": 1.13, "percent_on_the_guest": 43}, "lowest_empty_orbital": {"eV": 6.3, "percent_on_the_guest": 1}}}}, "DD-RSH-CAM": {"moments_and_shares": "Hirshfeld's and Voronoi's, in our DFT code", "by_charge": {"+1": {"is_settled": false, "nearest_atoms_Å": {"O": [0.99, 1.48], "Hf": [2.2, 2.21]}, "largest_move_of_a_host_atom_Å": 0.44, "the_cell's_moment_μB": 0, "highest_filled_orbital": {"eV": -0.04, "percent_on_the_guest": 0}, "lowest_empty_orbital": {"eV": 7.63, "percent_on_the_guest": 0}}, "-1": {"is_settled": false, "nearest_atoms_Å": {"Hf": [2.24, 2.26, 2.52, 2.54], "O": [2.26, 2.28, 2.33, 2.34, 2.34, 2.35, 2.41, 2.45]}, "largest_move_of_a_host_atom_Å": 0.52, "the_cell's_moment_μB": 0, "highest_filled_orbital": {"eV": 1.33, "percent_on_the_guest": 46}, "lowest_empty_orbital": {"eV": 7.33, "percent_on_the_guest": 1}}}}}, "structure": {"host": {"relaxed_in": "r²SCAN", "relaxed_by": "our DFT code", "origin_choice": 2, "cell": {"a": 3.576, "c": 5.202}, "sites": [["Hf", "2a", 0.75, 0.25, 0.75], ["O", "4d", 0.25, 0.25, 0.0538]], "starting_structure": "a calculated one from the Materials Project"}, "defect_in_r²SCAN": {"supercell_vectors_Å": [[3.576, 7.153, -5.202], [3.576, 7.153, 5.202], [7.153, -3.576, -5.202]], "the_16_nearest_atoms_from_the_guest_by_charge_Å": {"+1, not settled": [["O", 0.03, -0.06, 1.03], ["O", 0.0, 0.01, -1.43], ["Hf", 1.99, -0.08, -0.9], ["Hf", -2.0, -0.07, -0.91], ["O", 1.79, 1.69, 0.21], ["O", -1.8, 1.69, 0.19], ["O", -1.74, -1.83, 0.19], ["O", 1.8, -1.85, 0.17], ["Hf", 0.05, 1.81, 1.87], ["Hf", -0.05, -1.96, 1.81], ["O", 1.81, 1.65, -2.41], ["O", -1.83, 1.66, -2.42], ["O", -1.8, -1.71, -2.43], ["O", 1.82, -1.73, -2.44], ["O", 0.01, 0.01, 3.51], ["O", 0.01, 3.52, 0.74]], "-1, not settled": [["Hf", -1.36, 1.76, 0.11], ["Hf", -1.63, -1.54, -0.09], ["O", -1.64, 0.08, 1.55], ["O", -1.95, 0.21, -1.12], ["O", 0.26, 1.77, -1.51], ["O", -0.04, -2.02, 1.18], ["O", 0.41, 2.01, 1.15], ["O", 0.07, -1.82, -1.49], ["O", 2.13, -0.23, -1.14], ["O", 1.94, -0.12, 1.5], ["Hf", 2.0, 1.55, -0.1], ["Hf", 1.74, -1.87, 0.13], ["Hf", 0.22, -0.03, -2.6], ["Hf", 0.17, -0.02, 2.62], ["O", -1.55, -0.11, -3.6], ["O", -3.33, 2.02, 0.75]]}}}, "notes": {"on all the methods": ["Charges from +1 to −3 were calculated, in a supercell of 60 atoms whose images lie 9.5 Å apart. There, at one mean-value k-point, away from Γ, VASP relaxed 17 defect structures with PBEsol, and then, with r²SCAN, the best at each charge that the defect held. A relaxation stops, often at its first step in the second functional, once it is predicted to gain under 4 meV more in the first or 8 meV in the second (16 after its first step), and that gain is counted. One that runs out of steps may have up to 50 meV left. The size correction (after Kumagai and Oba) uses a static permittivity of 17 to 175 by axis.", "At a charge of −2 and −3 at least one starting structure didn't settle, or moved atoms too far out for this cell, and is left out.", "Only the nearest neighbours are listed, so longer bonds may be left out.", "Every value leaves out spin–orbit coupling, which in r²SCAN hardly changes the host's gap.", "The host was relaxed with its symmetry kept. On a coarser k-mesh that both codes took, VASP's gap with the supercell's PAW files differs from our DFT code's in HSE06 by −0.059 eV (−0.9%), and in DD-RSH-CAM by −0.156 eV (−2.1%). The conduction-band bottom is set by our DFT code's gap, so depths below it from VASP's cells would change by as much against VASP's own.", "DD-RSH-CAM's share of exact exchange comes from the electronic permittivity in r²SCAN, and wasn't made self-consistent. Fitted to the screening in the random-phase approximation on r²SCAN's bands, its inverse range is 1.53 Å⁻¹.", "The search can miss a lower structure. In the quickest 59 settled defects of a random sample, twelve further random starting structures at each charge that they held lowered the least energy at some Fermi level by over 0.1 eV in 8, in r²SCAN's first supercell, and by up to 1.3 eV (26% of that gap). This record's search had no such random structures.", "To scale any error here, 0.1 eV is 1.6% of this crystal's gap in HSE06. The tests and other runs of ours that the methods' notes cite mostly used earlier builds of the programs."], "on r²SCAN": ["The band edges are HSE06's, by our DFT code, 6.4 eV apart, with the top placed by VASP. Aligned by the mean electrostatic potential, HSE06's valence-band top lies 0.68 eV below r²SCAN's, and its conduction-band bottom 0.43 eV above r²SCAN's, whose gap is 5.25 eV with the supercell's settings. Unless it is said below, a deep level stays put while those edges move, so its depth changes by that edge's shift.", "The defect's levels aren't settled, since at a charge of −2 and −3 a rearrangement reached the far half of the cell. Started from the same rearrangement, the perfect supercell gains nothing that matters in PBEsol, so the rearrangement is the defect's own, and reaches too far for this cell.", "The study goes on without counting those runs of the defect, so none of the numbers below is settled. That leaves no calculated state at a charge of −2 and −3, though one there may be stable. It may lie far lower, so any formation energy below may be far too high, and any charge beyond those that were calculated is a guess. As the Fermi level rises through the gap, the defect's charge goes from +1 to −1. (+1/−1) lies 3.88 eV above the valence-band top and 2.48 eV below the conduction-band bottom. It takes more than one electron at once (negative U), and there the charge 0 lies 1.39 eV higher. A missing state could only deepen the donor level.", "At a charge of +1, it has 1 O at 1.03 Å. At a charge of −1, it has 6 Hf at 2.23 to 2.62 Å and 8 O at 2.26 to 2.46 Å.", "Formation energy, not settled: 1.52 eV with the Fermi level in mid-gap (−1.66 eV at the valence-band top and −0.26 eV at the conduction-band bottom), under the conditions of growth that favour the defect most, with a chemical potential, counted from the element at 0 K, of −0.71 eV for H, in equilibrium with H₂ gas at 1000 K and 1 bar. Where the energy is below zero, the defect would form until it had moved the Fermi level. From H₂ gas at 1000 K and 1 bar, whatever else that would form, H⁺ costs −1.66 eV with the Fermi level at the valence-band top.", "These further numbers aren't settled. States at a charge of −2 and −3 aren't counted, since a rearrangement reached the far half of the cell. If they are counted, then by r²SCAN's own states, at +1, 0, −1, −2 and −3, (−1/−3) lies 1.06 eV below the conduction-band bottom, and the uncounted state at a charge of −2 misses being stable by 0.17 eV.", "The chemical potentials rest on energies at 0 K in r²SCAN, by our DFT code, of the elements, the host and any competing phases, each relaxed within its symmetry and searched for lower magnetic states in small cells. Those phases were picked from lists of known and predicted crystals by earlier calculations and learned potentials' estimates, so one may have been missed. Unmeasured cells that seem to be only the host with a little of the guest weren't counted."], "on HSE06": ["The defect's levels aren't settled, since at a charge of −2 and −3 a rearrangement reached the far half of the cell. Started from the same rearrangement, the perfect supercell gains nothing that matters in PBEsol, so the rearrangement is the defect's own, and reaches too far for this cell. The study goes on without counting those runs of the defect, so none of the numbers below is settled. That leaves no calculated state at a charge of −2 and −3, though one there may be stable. It may lie far lower, so any formation energy below may be far too high, and any charge beyond those that were calculated is a guess.", "Our DFT code then relaxed the perfect cell and five of the defect's structures in HSE06, on the same lattice. The perfect cell's atoms moved by up to 0.02 Å, which gained 0.04 eV, and the defect's structures were given the same moves beforehand. The valence-band top and the gap of 6.33 eV are HSE06's by our DFT code for the crystal's own cell, whose atoms were relaxed likewise, but on a k-mesh and with its symmetry kept. That narrowed the gap by 0.03 eV.", "At each structure's end our DFT code searched for a lower electronic state, with the net spin free. The atoms were held in that search, so it can miss a state that is lower only once they have moved. For the states that count it found none more than 0.03 eV lower.", "As the Fermi level rises through the gap, the defect's charge goes from +1 to −1. (+1/−1) lies 3.99 eV above the valence-band top and 2.34 eV below the conduction-band bottom. It takes more than one electron at once (negative U), and there the charge 0 lies 1.52 eV higher.", "Counting from the valence-band top, the study from r²SCAN's energies, in HSE06's gap of 6.37 eV on r²SCAN's structure, has (+1/−1) at 3.88 eV.", "At a charge of +1, it has 1 O at 1.01 Å. At a charge of −1, it has 6 Hf at 2.23 to 2.63 Å and 8 O at 2.26 to 2.45 Å.", "The defect's own relaxation in HSE06 gained 0.01 eV at +1, 0.01 eV at 0 and 0.02 eV at −1.", "From H₂ gas at 1000 K and 1 bar, whatever else that would form, H⁺ costs −1.77 eV with the Fermi level at the valence-band top.", "These further numbers aren't settled. States at a charge of −2 and −3 aren't counted, since a rearrangement reached the far half of the cell before the hybrid's own relaxation. If they are counted, then by HSE06's own states, at +1, 0, −1, −2 and −3, (−1/−3) lies 0.95 eV below the conduction-band bottom, and the uncounted state at a charge of −2 misses being stable by 0.19 eV."], "on DD-RSH-CAM": ["The defect's levels aren't settled, since at a charge of −2 and −3 a rearrangement reached the far half of the cell. Started from the same rearrangement, the perfect supercell gains nothing that matters in PBEsol, so the rearrangement is the defect's own, and reaches too far for this cell. The study goes on without counting those runs of the defect, so none of the numbers below is settled. That leaves no calculated state at a charge of −2 and −3, though one there may be stable. It may lie far lower, so any formation energy below may be far too high, and any charge beyond those that were calculated is a guess.", "Our DFT code then relaxed the perfect cell and five of the defect's structures in DD-RSH-CAM, on the same lattice. The perfect cell's atoms moved by up to 0.02 Å, which gained 0.02 eV, and the defect's structures were given the same moves beforehand. The valence-band top and the gap of 7.35 eV are DD-RSH-CAM's by our DFT code for the crystal's own cell, whose atoms were relaxed likewise, but on a k-mesh and with its symmetry kept. That narrowed the gap by 0.01 eV. DD-RSH-CAM's share of exact exchange falls from 100% at short range to 21% at long range, which is the inverse of the crystal's electronic permittivity, and is half way between at 0.3 Å. Where a band edge is made of d levels whose shell isn't full, DD-RSH-CAM's gap can be far too wide: by 1 to 3 eV in the monoxides from MnO to NiO (Liu et al., 2020, J. Phys.: Condens. Matter 32, 015502). In our tests it is 0.7 eV too wide in TiO₂, whose shell is empty, and in LiCoO₂, whose cobalt has no moment, it is 6.5 eV where HSE06 gives 4.2.", "At each structure's end our DFT code searched for a lower electronic state, with the net spin free. The atoms were held in that search, so it can miss a state that is lower only once they have moved. For the states that count it found none more than 0.03 eV lower.", "As the Fermi level rises through the gap, the defect's charge goes from +1 to −1. (+1/−1) lies 4.70 eV above the valence-band top and 2.65 eV below the conduction-band bottom. It takes more than one electron at once (negative U), and there the charge 0 lies 1.57 eV higher.", "Counting from the valence-band top, the study from r²SCAN's energies, in HSE06's gap of 6.4 eV, has (+1/−1) at 3.88 eV. That puts (+1/−1) 2.48 eV below HSE06's conduction-band bottom.", "At a charge of +1, it has 1 O at 0.99 Å. At a charge of −1, it has 6 Hf at 2.24 to 2.63 Å and 8 O at 2.26 to 2.45 Å.", "The defect's own relaxation in DD-RSH-CAM gained 0.02 eV at +1, 0.01 eV at 0 and 0.02 eV at −1.", "From H₂ gas at 1000 K and 1 bar, whatever else that would form, H⁺ costs −2.53 eV with the Fermi level at the valence-band top.", "These further numbers aren't settled. States at a charge of −2 and −3 aren't counted, since a rearrangement reached the far half of the cell before the hybrid's own relaxation. If they are counted, then by DD-RSH-CAM's own states, at +1, 0, −1, −2 and −3, (−1/−3) lies 1.24 eV below the conduction-band bottom, and the uncounted state at a charge of −2 misses being stable by 0.27 eV."]}, "run_times": ["HSE06 single point, with a search for lower states, in our DFT code (60 atoms): 285 s on 8 vCPUs (AMD EPYC).", "HSE06 relaxation, with a search for lower states, in our DFT code, 6 runs (60 to 61 atoms): 189 to 1,058 s each on 8 vCPUs (AMD EPYC, Intel Xeon).", "HSE06 band edges of the host in our DFT code (6 atoms): 10 s on 16 vCPUs (AMD EPYC).", "HSE06 relaxation of the host's own cell in our DFT code (6 atoms): 26 s on 8 vCPUs (Intel Xeon).", "HSE06 band edges of the host in our DFT code (6 atoms): 33 s on 8 vCPUs (Intel Xeon).", "DD-RSH-CAM single point, with a search for lower states, in our DFT code (60 atoms): 470 s on 8 vCPUs (AMD EPYC).", "DD-RSH-CAM relaxation, with a search for lower states, in our DFT code, 6 runs (60 to 61 atoms): 292 to 1,694 s each on 8 vCPUs (AMD EPYC, Intel Xeon).", "DD-RSH-CAM band edges of the host in our DFT code (6 atoms): 11 s on 16 vCPUs (AMD EPYC).", "DD-RSH-CAM relaxation of the host's own cell in our DFT code (6 atoms): 35 s on 8 vCPUs (AMD EPYC).", "DD-RSH-CAM band edges of the host in our DFT code (6 atoms): 24 s on 8 vCPUs (AMD EPYC).", "HSE06 single point of a reference in our DFT code (2 atoms): 5 s on 8 vCPUs (AMD EPYC).", "DD-RSH-CAM single point of a reference in our DFT code (2 atoms): 9 s on 8 vCPUs (Intel Xeon)."]}